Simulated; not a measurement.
{"formula": "SbI3", "space_group": "R-3", "property": "relaxed structure and ground state", "method": {"name": "LAK", "program": "VASP 6.6.1", "in_general": "The crystal is relaxed with density functional theory in VASP, a plane-wave PAW code, using LAK, a meta-GGA functional, with spin. DFT starts from a learned potential's guess (PET-MAD or PET-OMat) where that lies near the starting structure, and from the starting structure too where the guess goes far. A few collinear magnetic orders are tried wherever a moment survives, and the relaxation keeps the starting symmetry unless such an order lowers it. All this is at 0 K, for perfectly ordered crystals, without zero-point energy, spin–orbit coupling, a Hubbard U or long-range dispersion forces. VASP gives the energies, forces and stresses, and our own optimiser moves the atoms and the cell, with the stress corrected for the finite cutoff.", "caveats": ["Spin–orbit coupling, which is left out, may narrow this gap. In our tests on 207 iodides, pooled over methods from PBE and r²SCAN to hybrids and G₀W₀, it took 0.2 eV off the gap in the median, and up to 0.5."]}, "structure": {"cell": {"a": 7.697, "c": 22.121}, "sites": [["Sb", "6c", 0, 0, 0.1914], ["I", "18f", 0.0123, 0.3465, 0.9217]], "relaxed_in": "LAK", "starting_structure": "a measured one from the Crystallography Open Database", "before_relaxation": {"space_group": "R-3", "cell": {"a": 7.48, "c": 20.9}, "sites": [["Sb", "6c", 0, 0, 0.182], ["I", "18f", 0.002, 0.3415, 0.9195]]}}, "values": {"volume_Å3_per_atom": 47.29, "density_g_per_cm3": 4.41, "formation_energy_eV_per_atom": -0.342, "band_gap_eV": 2.48, "least_direct_gap_eV": 2.53, "magnetic_order": "none"}, "measured": ["Measured at an unlisted temperature: a = 7.480 Å and c = 20.900 Å (Zeitschrift für Kristallographie 123, 67, 1966; COD 8104286). The relaxed volume is 12.1% larger. In the measured cell, the relaxed fractional coordinates put every atom within 0.20 Å of its measured place."], "notes_on_the_results": {"notes": ["Relaxed SbI₃: space group R-3, 8 atoms in the primitive cell, 47.29 Å³ per atom, 4.41 g/cm³", "Neighbours: Sb has 6 I (3 at 2.84 and 3 at 3.62 Å) [SbI₃ trigonal pyramid]. I has 2 Sb at 2.84 and 3.62 Å (89° apart).", "The strongest bonds, judged by their lengths, form separate SbI₃ groups, and the shortest contact between those is Sb–I at 3.62 Å.", "DFT ends in this structure both from the starting structure and from a learned potential's guess.", "Formation energy: −0.342 eV per atom, from rhombohedral Sb (space group R-3m) and solid I₂ (space group Cmce).", "Magnetism: no moments survive from a start with parallel spins.", "Band gap (LAK): 2.48 eV, indirect, from the zone-boundary point k = (0, 0, 1.5) to a point near k = (0, 0, 0.5). At their nearest, the two edges' k-points lie 0.28 Å⁻¹ apart. The least direct gap is 2.53 eV, at the zone-boundary point k = (0, 0, 1.5). Spin–orbit coupling, which is left out, may narrow this gap. In our tests on 207 iodides, pooled over methods from PBE and r²SCAN to hybrids and G₀W₀, it took 0.2 eV off the gap in the median, and up to 0.5. Here k is in the reciprocal axes of the conventional cell."]}, "run_times": {"this_calculation": ["VASP, LAK single point, 2 runs (8 atoms, 16 k-points, spin-polarised, light settings): 2.3 to 2.7 min each on 4 vCPUs (AMD EPYC).", "The learned potential PET-OMat, finite-difference Hessian to precondition DFT's relaxation, 3 runs (8 atoms): 12 to 14 s each on 4 vCPUs (AMD EPYC), summing to 39 s.", "VASP, LAK relaxation, 2 runs (8 atoms, 16 k-points): 11 min (9 steps) and 19 min (14 steps) on 4 vCPUs (AMD EPYC).", "VASP, LAK relaxation (8 atoms, 4×4×4 k-mesh, 7 steps): 7.5 min on 16 vCPUs (AMD EPYC).", "VASP, LAK single point with band energies (8 atoms, 25 k-points, bands at 60 k-points): 9.4 min on 4 vCPUs (AMD EPYC).", "Together these used 5.0 vCPU-hours."]}}